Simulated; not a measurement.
{"title": "On bare monoclinic HfO₂(-111), one Hf atom takes 3 hfac", "sort": "removal by an acid", "process": "A model of a step in thermal atomic layer etching. Materials and reagents are varied systematically, so this pair needn't be a known or workable etch.", "surface": "bare monoclinic HfO₂(-111). The reacting atom is one of the top Hf atoms, chosen for its low coordination. It starts with 6 O as neighbours.", "notation": "Each energy is that of its equation's right side less the left, so it's negative where energy is released. What isn't in square brackets is a gas. hfac is hexafluoroacetylacetonate.", "series": [{"series": "On oxides, a metal atom takes 3 hfac", "what_changes": "the surface", "here": "bare monoclinic HfO₂(-111)"}, {"series": "On bare monoclinic HfO₂(-111), one Hf atom takes 3 of an anionic ligand", "what_changes": "the ligand", "here": "hfac"}, {"series": "On bare monoclinic HfO₂(-111), one Hf atom takes one hfac after another", "what_changes": "their number", "here": 3}], "method": {"slab": "The slab was cut from the bulk crystal, with 3 trilayers, of which the lowest is held. Its back is bare and relaxed. For this record DFT relaxed all but the 36 held atoms of the slab's 108 (Hf₃₆O₇₂), in a periodic cell of 11.87 by 12.09 Å at 114° (1.31 nm²) that is 27.5 Å high.", "dft": "Plane-wave PAW DFT in our DFT code, with a cutoff of 570 eV (around which the plane waves fade out), the Γ point alone, Gaussian smearing of 0.02 eV and a dipole correction. Each gas is one molecule in a box, at the same cutoff. Structures were converged on r²SCAN+rVV10's own forces, to 0.03 eV/Å unless a doubt says otherwise, by our optimiser, in which a learned potential only chooses the next point. Each energy is then a single point with a search for lower electronic states, magnetic ones included. The values in HSE06-D3(BJ), rev-vdW-DF2, RPBE and ωB97M-V are such single points on r²SCAN+rVV10's structures, and not those methods' own minima or saddles. RPBE has no dispersion term, so can put a state that dispersion binds, as it does a large adsorbed molecule, far too high.", "search": "Each changed surface was searched with the potential PET-MAD-S 1.6, learned from r²SCAN without spin, with D3(BJ) added, in 528 to 624 relaxations from random starts, short hot dynamics, ligands placed anew, hops of anions and hops of protons. Only forms in which every ligand is whole and bonded to the reacting atom, and no other metal atom has moved by over 1.6 Å, were counted. Those counts include a deeper search, from new starts and with more moves of anions, for the surface with 2 hfac on its Hf atom and 2 H on its O atoms and the surface with 3 hfac on its Hf atom and 3 H on its O atoms. More starts were then made from these states' forms and their relatives' (with other ligands, or more or fewer, on this slab or a like one), and most were first relaxed and ranked with a second learned potential. Such a start led DFT to the given form of [the surface with 3 hfac on its Hf atom and 3 H on its O atoms]. This record's counts and times leave out that ranking, and the starts that weren't kept. Molecules' shapes and spins were searched with the learned potential OrbMol-v2. DFT relaxed the lowest one or few of each, and its own lowest is given. A lower form may exist."}, "known_errors": ["This sort missed our check against whether acetylacetone etches oxide powders continuously, a little or not at all, which tests only an order. Over 9 cases, the energy of an atom's whole removal from one flat face in r²SCAN+rVV10 put 7 of 20 like pairs (35%) in the measured order, where the mark was 75% and chance gives 50%. So these energies alone don't tell which oxides an acid etches. No other acid was tested. Split afterwards, 4 of 6 pairs of one valence were right, but only 3 of the other 14. The likely reason is that these energies lack the entropy of the gas that is used up, and so favour a metal that takes more ligands.", "A search with twice the effort and another seed led DFT to a form of one of the changed surfaces over 0.1 eV lower in 11 of 46 repeated cases (by up to 1.33 eV). Those repeats were made without any deeper search. On halides, slabs with 1.5 to 2.1 times the atoms changed 12 cases' energies by 0.076 eV on average (2.1% of their mean size), and by at most 0.22. VASP, on the same structures and where it found the same total moments, changed 26 cases' energies by 0.035 eV on average (1.3% of their mean size), and by at most 0.18. A finer k-mesh changed 24 cases' energies by 0.007 eV on average (0.2% of their mean size), and by at most 0.08.", "With two or more ligands on the atom, one search alone can miss a far lower form. ", "Molecules and crystals passed our check of the changes between like cases, against measured or tabulated enthalpies, which include the vibrations that these energies lack. r²SCAN+rVV10's mean errors, with their shares of the enthalpies' mean size, were 0.17 eV (5%) for 19 sublimations of halides, 0.10 eV (9%) for 13 gaseous dimers and adducts, 0.31 eV (33%) for 9 gas reactions that each exchange two to four F for Cl (half of it from InF₃ alone) and 0.33 eV (35%) for 4 reactions that form gaseous acetylacetonates. In the first two groups its values mostly lie above the enthalpies. On r²SCAN+rVV10's structures the four shares were 4, 8, 50 and 52% in HSE06-D3(BJ); 11, 10, 39 and 46% in rev-vdW-DF2; 43, 42, 41 and 53% in RPBE; 4, 5, 35 and 24% in ωB97M-V.", "Energies are electronic ones, extrapolated to no smearing, with no zero-point, thermal or entropy terms and no spin–orbit coupling. They hold for this slab and coverage, and the slab's size wasn't varied for this case.", "These are differences between minima. No barrier was calculated, nor any decomposition of the ligands, and each gas is the one written molecule, though some would condense or form larger ones."], "doubts": ["Some of these results are doubtful; see the notes after them."], "values": [{"quantity": "energy to take up the last ligand from its acid", "definition": "[the surface with 2 hfac on its Hf atom and 2 H on its O atoms] + Hhfac → [the surface with 3 hfac on its Hf atom and 3 H on its O atoms]", "eV": {"r²SCAN+rVV10": -0.34, "HSE06-D3(BJ)": -0.02, "rev-vdW-DF2": -0.05, "RPBE": 1.06, "ωB97M-V": -0.28}, "agreement": "The 4 methods with dispersion agree on the sign, and span 0.32 eV, or 94% of r²SCAN+rVV10's value. RPBE, without dispersion, has the opposite sign to r²SCAN+rVV10."}], "notes": ["In the search for the surface with 2 hfac on its Hf atom and 2 H on its O atoms, the learned potential met a form 0.63 eV below its own lowest, in which a ligand was no longer bonded to the reacting atom, and which DFT didn't calculate. That form was passed over, so the state may be metastable.", "With 2 hfac, 1 of the surface's own O has changed site. That state's energy includes this, on which the methods can differ much.", "In the search for the surface with 3 hfac on its Hf atom and 3 H on its O atoms, the learned potential met a form 1.74 eV below the given one, in which a ligand was no longer bonded to the reacting atom, and which DFT didn't calculate. That form was passed over, so the state may be metastable.", "With 3 hfac, 1 proton lies under the surface, and no way there was calculated. So that state's energy isn't that of binding on top.", "With 3 hfac, a ligand is mainly bonded to a neighbouring Hf atom."], "states": {"about": "All of these are r²SCAN+rVV10's, unless a key names another method. An atom's number is its place in the cell, and a bonded neighbour is any atom within about 1.3 times the sum of the covalent radii. A slab's gap and edges are those of the whole thin slab at its k-points, surface states and underside included, so they aren't the material's own. The dipole is the whole cell's, and is positive where its positive end is on top. Numbers differ from state to state. Positions are those of the reacting atom, its ligands and their bonded neighbours, or of the atoms around a vacancy, with the vacuum along +z.", "each": [{"state": "the starting surface", "formula": "Hf₃₆O₇₂", "bonded_neighbours_Å": {"Hf99": "O106 1.97, O75 1.99, O96 2.11, O78 2.24, O102 2.26, O105 2.26"}, "bonds_that_tie_it_to_the_surface_Å": {"Hf99": [1.97, 1.99, 2.11, 2.24, 2.26, 2.26]}, "bader_charges_e": {"Hf99": 2.69}, "gap_eV": {"r²SCAN+rVV10": 4.56, "HSE06-D3(BJ)": 5.67}, "band_edges_from_the_vacuum_eV": {"r²SCAN+rVV10": {"highest_filled": -6.86, "lowest_empty": -2.3}, "HSE06-D3(BJ)": {"highest_filled": -7.54, "lowest_empty": -1.87}}, "dipole_e_Å": 0.0}, {"state": "the surface with 2 hfac on its Hf atom and 2 H on its O atoms", "formula": "Hf₃₆C₁₀H₄O₇₆F₁₂", "other_starts_relaxed_by_dft_lie_higher_by_eV": [0.04, 1.08], "bonded_neighbours_Å": {"Hf99": "O96 2.05, O75 2.06, O78 2.08, O102 2.18, O121 2.19, O105 2.22, O137 2.41", "H123": "O108 1.00", "H124": "O106 0.96"}, "bonds_that_tie_it_to_the_surface_Å": {"Hf99": [2.05, 2.06, 2.08, 2.18, 2.22]}, "ligands'_bonds_to_metal_atoms_Å": ["hfac: O109–Hf89 2.17, F113–Hf91 2.55, O121–Hf99 2.19", "hfac: O125–Hf88 2.18, O137–Hf82 2.27, O137–Hf99 2.41"], "rise_from_its_starting_place_Å": 0.01, "bader_charges_e": {"Hf99": 2.75, "O109": -1.24, "O121": -1.24, "O125": -1.23, "O137": -1.29, "sum over the ligands": -1.62}, "gap_eV": {"r²SCAN+rVV10": 2.24, "HSE06-D3(BJ)": 3.29}, "dipole_e_Å": 0.31}, {"state": "the surface with 3 hfac on its Hf atom and 3 H on its O atoms", "formula": "Hf₃₆C₁₅H₆O₇₈F₁₈", "other_starts_relaxed_by_dft_lie_higher_by_eV": [0.34, 0.47, 0.47, 0.58], "bonded_neighbours_Å": {"Hf99": "O106 1.91, O96 1.96, O138 2.14, O105 2.21, O124 2.21, O126 2.48", "H109": "O75 0.97", "H110": "O108 0.97", "H111": "O102 0.97"}, "bonds_that_tie_it_to_the_surface_Å": {"Hf99": [1.91, 1.96, 2.21]}, "ligands'_bonds_to_metal_atoms_Å": ["hfac: O112–Hf89 2.16, O124–Hf99 2.21", "hfac: O126–Hf88 2.52, O126–Hf99 2.48, O138–Hf99 2.14", "hfac: O140–Hf90 2.27, O152–Hf93 2.27, O152–Hf99 2.83"], "rise_from_its_starting_place_Å": 1.52, "bader_charges_e": {"Hf99": 2.69, "O112": -1.24, "O124": -1.23, "O126": -1.25, "O138": -1.23, "O140": -1.26, "O152": -1.26, "sum over the ligands": -2.43}, "gap_eV": {"r²SCAN+rVV10": 2.3, "HSE06-D3(BJ)": 3.36}, "band_edges_from_the_vacuum_eV": {"r²SCAN+rVV10": {"highest_filled": -6.46, "lowest_empty": -4.16}, "HSE06-D3(BJ)": {"highest_filled": -7.16, "lowest_empty": -3.8}}, "dipole_e_Å": 0.29}, {"state": "Hhfac", "formula": "C₅H₂O₂F₆", "bonded_neighbours_Å": {"H1": "O14 1.01"}, "bader_charges_e": {"H1": 0.65, "O14": -1.16}}]}, "notes_on_the_results": {"doubts": ["In the surface with 3 hfac on its Hf atom and 3 H on its O atoms the ligands come within 2.7 Å of their periodic images, so its energy is that of a crowded layer."]}, "run_times": ["r²SCAN+rVV10 relaxation in our DFT code, with the learned potential PET-MAD choosing the steps, 9 runs (108 to 153 atoms): 40 to 162 s each on 16 vCPUs (AMD EPYC, AMD EPYC 9755).", "r²SCAN+rVV10 single point in our DFT code, with a search for lower electronic states, 9 runs (108 to 153 atoms): 88 to 349 s each on 16 vCPUs (AMD EPYC, AMD EPYC 9755).", "search for low forms with the learned potential PET-MAD and D3(BJ), 5 runs (111 to 153 atoms): 1,664 to 4,652 s each on 16 vCPUs (AMD EPYC, Intel Xeon).", "search for low forms with the learned potential PET-MAD and D3(BJ), 3 runs (108 to 138 atoms): 1,807 to 3,910 s each on 32 vCPUs (AMD EPYC).", "rev-vdW-DF2 single point in our DFT code, with a search for lower electronic states, 3 runs (108 to 153 atoms): 42 to 185 s each on 16 vCPUs (AMD EPYC, AMD EPYC 9755).", "RPBE single point in our DFT code, with a search for lower electronic states, 3 runs (108 to 153 atoms): 43 to 102 s each on 16 vCPUs (AMD EPYC, AMD EPYC 9755).", "HSE06-D3(BJ) single point in our DFT code, with a search for lower electronic states (108 atoms): 19 s on one H200.", "ωB97M-V single point in our DFT code, with a search for lower electronic states (108 atoms): 45 s on one H200.", "HSE06-D3(BJ) single point in our DFT code, with a search for lower electronic states (138 atoms): 571 s on 16 vCPUs (AMD EPYC).", "ωB97M-V single point in our DFT code, with a search for lower electronic states (138 atoms): 2,493 s on 16 vCPUs (Intel Xeon).", "HSE06-D3(BJ) single point in our DFT code, with a search for lower electronic states (153 atoms): 24 s on one H100.", "ωB97M-V single point in our DFT code, with a search for lower electronic states (153 atoms): 60 s on one H100.", "search for a molecule's low forms with the learned potential OrbMol-v2 (15 atoms): 82 s on 8 vCPUs (AMD EPYC).", "r²SCAN+rVV10 relaxation of a molecule in our DFT code, with the learned potential OrbMol-v2 choosing the steps (15 atoms): 27 s on 16 vCPUs (AMD EPYC).", "r²SCAN+rVV10 single point of a molecule in our DFT code, with a search for lower electronic states (15 atoms): 29 s on 16 vCPUs (AMD EPYC).", "rev-vdW-DF2 single point of a molecule in our DFT code, with a search for lower electronic states (15 atoms): 20 s on 16 vCPUs (AMD EPYC).", "RPBE single point of a molecule in our DFT code, with a search for lower electronic states (15 atoms): 13 s on 16 vCPUs (AMD EPYC).", "HSE06-D3(BJ) single point of a molecule in our DFT code, with a search for lower electronic states (15 atoms): 19 s on one H200.", "ωB97M-V single point of a molecule in our DFT code, with a search for lower electronic states (15 atoms): 22 s on one H200."]}